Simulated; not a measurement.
{"formula": "SrCo2SbN", "space_group": "Cmcm", "property": "electric field gradients and quadrupole couplings", "method": {"name": "r²SCAN", "program": "dft", "known_error": "In our tests on 74 crystals, none a known magnet or with a U, 83 quadrupole couplings lay typically 10% from the measured ones, but small ones can be far off, and in four salts with nearly degenerate d orbitals Fe's Mössbauer splittings were mostly 1.6 to 3 times too large."}, "notes": ["The gradients are for atoms at rest. Vzz is the tensor's principal value of largest size. A coupling is the size of eQVzz/h, for the isotope's tabulated quadrupole moment Q (Stone, IAEA, INDC(NDS)-0833, 2021).", "Spin–orbit coupling is left out, which can move the gradients at and beside Sb. In our tests it moved some heavy elements' by next to nothing, and Bi's in Bi₂Se₃ by over half.", "The gradients are those of the magnetic state, whose order, uneven filling of the orbitals or slight distortion can give a site a gradient or an asymmetry that the structure's symmetry forbids. Where it makes a site's atoms differ, the largest is given. An NQR line leaves out the hyperfine field of that order, which would split it.", "The remaining notes are on the crystal's structure and ground state.", "r²SCAN can give a metal moments that are too large, or that the real one lacks, and can choose the wrong order.", "r²SCAN puts the magnetic metals Cr, Fe and Co too low in energy beside many of their compounds, so this crystal's energy above the hull may be too high."], "caution": "Some of these results are doubtful; see the notes after them.", "structure": {"cell": {"a": 4.136, "b": 11.757, "c": 6.935}, "sites": [["Sr", "4c", 0, 0.4482, 0.25], ["Co", "8f", 0, 0.1424, 0.0653], ["Sb", "4c", 0, 0.7277, 0.25], ["N", "4a", 0, 0, 0]], "relaxed_in": "r²SCAN", "starting_structure": "a calculated one from the Alexandria database"}, "values": {"sites": {"Sr": {"Vzz_1e21_V_per_m2": -5.06, "asymmetry": 0.18, "isotope": "87Sr", "quadrupole_coupling_size_MHz": 37.3, "highest_NQR_line_MHz": 6.21}, "Co": {"Vzz_1e21_V_per_m2": 7.46, "asymmetry": 0.31, "isotope": "59Co", "quadrupole_coupling_size_MHz": 75.8, "highest_NQR_line_MHz": 16.1}, "Sb": {"Vzz_1e21_V_per_m2": -3.65, "asymmetry": 0.21, "Vzz_axis": "along a", "isotope": "121Sb", "quadrupole_coupling_size_MHz": 47.9, "highest_NQR_line_MHz": 14.3}, "N": {"Vzz_1e21_V_per_m2": -2.2, "asymmetry": 0.37, "isotope": "14N", "quadrupole_coupling_size_MHz": 1.09, "highest_NQR_line_MHz": 0.916}}}, "ground_state": {"method": "r²SCAN", "program": "dft", "energy_above_hull_meV_per_atom": 66, "magnetic_order": "antiferromagnetic"}, "notes_on_the_results": {"notes": ["By Löwdin's projections, Sb's p orbital along the axis of Vzz holds 1.30 electrons, and the two across it 1.26 each on average. These counts move charge from anions to cations, so they compare only between sites with like neighbours, and to about 0.03 electron. In our tests an imbalance of under 0.2 electron followed the gradient poorly.", "At Sr, Co and N, a coarser mesh of k-points may change the gradient by up to a quarter, or by 0.04 × 10²¹ V/m² where it is small.", "The remaining notes are on the crystal's structure and ground state.", "In its magnetic order, a distortion strains the crystal by up to 0.4% and shifts atoms by up to 0.03 Å, which is averaged out in the structure that is given."]}, "run_times": {"this_property": ["r²SCAN single point with electric field gradients, 2 runs (20 atoms, spin-polarised): 82 s (280 k-points) and 2.5 min (560 k-points) on 16 vCPUs (AMD EPYC).", "r²SCAN single point (20 atoms, 336 k-points, spin-polarised): 1.8 min on 16 vCPUs (AMD EPYC).", "Together these used 90 vCPU-minutes."]}}